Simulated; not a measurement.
{"formula": "NH5FeP3O10", "space_group": "C2/c", "property": "altermagnetism and spin splitting", "method": {"name": "r²SCAN+U (U = 2.5 eV on Fe)", "program": "dft", "known_error": "Its classing of a given order agreed with a second analysis for all 137 antiferromagnets in our tests, and r²SCAN overstated the largest splitting by 40% in the one metal that we set against photoemission (Yang et al., arXiv:2405.12575)."}, "notes": ["A mean splitting is over a k-mesh with points where symmetry allows no splitting, which in our tests made it typically 5% too low, and can hide most of a small one.", "The remaining notes are on the crystal's structure and ground state.", "In our tests on oxides, the gap in r²SCAN with a U missed measured ones by 0.5 eV on average, and was about as often too wide as too narrow.", "r²SCAN+U can choose the wrong magnetic order, or give one to a crystal that really has none."], "structure": {"cell": {"a": 12.204, "b": 8.275, "c": 9.579, "beta": 113.39}, "sites": [["N", "4e", 0, 0.5508, 0.25], ["H", "4c", 0.25, 0.25, 0], ["H", "8f", 0.0092, 0.4771, 0.3392], ["H", "8f", 0.0754, 0.3778, 0.78], ["Fe", "4d", 0.25, 0.25, 0.5], ["P", "4e", 0, 0.1183, 0.25], ["P", "8f", 0.2125, 0.0728, 0.7934], ["O", "8f", 0.0736, 0.2139, 0.3887], ["O", "8f", 0.0812, 0.004, 0.1995], ["O", "8f", 0.1877, 0.2221, 0.8704], ["O", "8f", 0.2121, 0.4474, 0.5945], ["O", "8f", 0.2402, 0.3877, 0.3252]], "relaxed_in": "r²SCAN+U (U = 2.5 eV on Fe)", "starting_structure": "a calculated one from the Materials Project"}, "values": {"is_altermagnet": true, "largest_spin_moment_within_a_sphere_μB": 4.09, "wave_type": "d", "mean_splitting_in_the_top_1_eV_of_filled_states_eV": 0.024, "mean_splitting_in_the_bottom_1_eV_of_empty_states_eV": 0.005, "largest_splitting_in_those_filled_states_eV": 0.119, "is_clearly_below_other_sorts_of_order": true, "best_other_order_less_best_altermagnet_meV_per_magnetic_atom": 1.6}, "ground_state": {"method": "r²SCAN+U", "program": "dft", "energy_above_hull_meV_per_atom": 0, "magnetic_order": "antiferromagnetic"}, "notes_on_the_results": {"notes": ["In the calculated order, spins are opposed in all of the Fe–Fe pairs at 6.08 Å and in all at 6.33 Å. The real crystal's pattern can be another.", "It is an altermagnet, of d-wave type. No translation or inversion takes one spin's atoms to the other's, but a twofold rotation does. So the two spins' bands are split, with a sign that changes across two surfaces through Γ. Of the orders that were searched, the best that isn't an altermagnet lies 1.6 meV per Fe higher. That compares the best order of each sort on the structure and k-points of the search's rougher runs, and so leaves out what each gains by relaxing. An order that alternates from cell to cell is no altermagnet. For each of the 5 distinct ways to double the cell, the one that is most like this order was also run, with no atom moved from this order's own relaxed structure. The lowest of those, which alternates across the (100) planes, lies 1.6 meV per Fe higher. The energy that is given for the best other order counts the lowest of the doubled cells too.", "The splittings leave out spin–orbit coupling, and are between each band and the same band of the other spin at its k-point. The largest splitting found in the top 1 eV of the filled states is 0.12 eV, between −0.89 and −0.77 eV from the valence top, at a point near k = (0, 0.67, 0.25). Bands are paired in order of energy, which understates a splitting where they cross. Here k is in the reciprocal axes of the conventional cell."]}, "run_times": {"this_property": ["r²SCAN+U single point, 6 runs (spin-polarised): from 31 s (40 atoms, 4×4×4 k-mesh) to 69 s (80 atoms, 32 k-points) on 16 vCPUs (AMD EPYC), summing to 4.9 min."]}}